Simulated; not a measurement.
{"formula": "Al2Ge2O7", "space_group": "C2/c", "property": "point defect", "of": {"defect": "Ge on Al's site"}, "method": {"name": "DD-RSH-CAM supercell at one k-point, with the atoms held where r²SCAN left them after a search in PBEsol, and corrected for its size", "program": "VASP 6.6.1, with our DFT code for the band gap and the permittivities, and pydefect 0.10.1 for the correction", "known_error": "This sort of defect wasn't checked systematically, but donors' levels deeper than 0.1 eV were 0.4 eV from measured ones on average, and anion vacancies' 0.2 eV."}, "notes": ["Charges from +1 to −1 were calculated, in a supercell of 88 atoms whose images lie 9.8 Å apart. There, at one mean-value k-point, away from Γ, VASP relaxed ten defect structures with PBEsol, and then, with r²SCAN, the best at each charge that the defect held. A relaxation stops, often at its first step in the second functional, once it is predicted to gain under 4 meV more in the first or 8 meV in the second, and that gain is counted. One that runs out of steps may have up to 50 meV left. The size correction (after Kumagai and Oba) uses a static permittivity of 6.1 to 9.1 by axis.", "VASP then ran DD-RSH-CAM on four of the defect's structures and on the perfect cell, with the atoms held. Those are the states that were stable in r²SCAN or might become so, and the hybrid hasn't tested any other charge. The valence-band top is the perfect cell's highest level, moved by r²SCAN's step from its k-point to the true top, and the gap of 7.9 eV is DD-RSH-CAM's by our DFT code. DD-RSH-CAM's share of exact exchange falls from 100% at short range to 34% at long range, which is the inverse of the crystal's electronic permittivity, and is half way between at 0.3 Å.", "Only the nearest neighbours are listed, so longer bonds may be left out.", "In our tests on nine oxides of Zn, Cd or main-group metals, DD-RSH-CAM's gap was always wider than the measured one, by 0.7 eV on average. So this gap may be too wide, and levels may lie nearer one edge or both than is given.", "The remaining notes are on the crystal's structure and ground state.", "The gap in r²SCAN is typically 20 to 30% too narrow, by our tests."], "caution": "Some of these results are doubtful; see the notes after them.", "values": {"host_band_gap_eV": 7.94, "stable_charges": [1, -1], "transition_levels": [{"charges": "+1/-1", "above_valence_band_eV": 6.25, "below_conduction_band_eV": 1.69}]}, "structure": {"cell": {"a": 7.159, "b": 7.742, "c": 9.716, "beta": 110.5}, "sites": [["Al", "8f", 0.1706, 0.0769, 0.4788], ["Ge", "8f", 0.2406, 0.2518, 0.7945], ["O", "4e", 0, 0.6657, 0.25], ["O", "8f", 0.1008, 0.0831, 0.1026], ["O", "8f", 0.2111, 0.2723, 0.3714], ["O", "8f", 0.2135, 0.4314, 0.1016]], "relaxed_in": "r²SCAN", "starting_structure": "a measured one from the Crystallography Open Database"}, "ground_state": {"method": "r²SCAN", "program": "our DFT code", "energy_above_hull_meV_per_atom": 28, "magnetic_order": "none"}, "notes_on_the_results": {"notes": ["As the Fermi level rises through the gap, the defect's charge goes from +1 to −1. (+1/−1) lies 6.25 eV above the valence-band top and 1.69 eV below the conduction-band bottom. It takes more than one electron at once (negative U), and there the charge 0 lies 0.64 eV higher.", "Counting from the valence-band top, the study from r²SCAN's energies, in HSE06's gap of 5.6 eV, has (+1/0) at 4.38 eV; (0/−1) unsettled at 4.44 eV. That puts (+1/0) 1.24 eV below HSE06's conduction-band bottom. That study's energy at a charge of 0 isn't plain r²SCAN's, whose self-interaction tends to spread a carrier. The trapped electron's energy is taken from its orbital, as calculated in the same structure without that carrier. Not all of that study's levels are settled.", "At a charge of +1, it has 5 O at 1.75 to 1.91 Å, where Al had 5 O at 1.74 to 1.92 Å. At a charge of −1, it has 5 O at 2.04 to 2.30 Å, where Al had 5 O at 1.74 to 1.92 Å, and lies 0.5 Å off the site, and one O atom has moved 1.8 Å off its site.", "At a charge of +1, DD-RSH-CAM leaves a force of 1.0 eV/Å, net of any in the perfect cell, on an atom, so that state might gain up to some tenths of an eV by relaxing. With self-interaction taken out, the study in r²SCAN traps an electron 1.24 eV from the conduction-band bottom, at a charge of 0. Methods can differ by half an eV or more on such a carrier, even on one structure."]}, "run_times": {"this_property": ["Our DFT code, r²SCAN DFPT permittivity and Born charges with their ground state (22 atoms, 45 k-points, further k-points of its own for the field's response): 11 s on 16 vCPUs (AMD EPYC).", "Our DFT code, RPA@r²SCAN dielectric matrix at one q-point with its ground state (22 atoms, 3 k-points, 1,052 empty bands, 150 eV screening cutoff): 20 s on 16 vCPUs (AMD EPYC).", "Our DFT code, DD-RSH-CAM single point (22 atoms, 30 k-points): 47 s on 16 vCPUs (AMD EPYC).", "Our DFT code, DD-RSH-CAM's screened stand-in single point with band energies (22 atoms, 30 k-points, bands at 1 k-point): 60 s on 16 vCPUs (AMD EPYC).", "Our DFT code, r²SCAN single point (22 atoms, 45 k-points): 7 s on 4 vCPUs (AMD EPYC 9R45).", "Our DFT code, HSE06 single point with band energies (22 atoms, 30 k-points, bands at 1 k-point): 48 s on 16 vCPUs (AMD EPYC).", "Our DFT code, r²SCAN single point with band energies (22 atoms, 75 k-points, bands at 4 k-points): 14 s on 4 vCPUs (AMD EPYC).", "Our DFT code, r²SCAN DFPT Γ-point phonons, permittivity and Born charges with their ground state (22 atoms, 45 k-points, further k-points of its own for the field's response): 35 s on 16 vCPUs (AMD EPYC).", "pydefect, finite-size charge corrections, 16 runs: 2 to 4 s each on 4 vCPUs, summing to 34 s.", "Its runs, timed or not, include those on the perfect crystal, and the semilocal search for the defect's structures."]}}